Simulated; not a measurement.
{"formula": "K2ReH9", "space_group": "P-62m", "property": "large polarons", "method": {"name": "r²SCAN, by Fröhlich's model and Feynman's solution of it, from the band masses, the Born charges and the vibrations at Γ", "program": "dft", "known_error": "In our tests on six simple semiconductors and halides, the electrons' coupling lay within 20% of the value that follows from measurements in five (listed by Devreese, arXiv:cond-mat/0004497) and was half of it in CuCl (whose measured phonon we took from memory), and holes, edges of d or f bands and compounds of Pb, Bi or Po weren't tested."}, "notes": ["Spin–orbit coupling is left out. Where an edge is made of the levels of Re, other than s levels, it can change that carrier's mass severalfold, and the other values change with the mass.", "Masses are in electron masses, at the polar phonons' energy from each band edge, and α is the Fröhlich coupling. The model leaves out short-range forces, which can trap a carrier whatever its α.", "The remaining notes are on the crystal's structure and ground state.", "The gap in r²SCAN is typically 20 to 30% too narrow, by our tests.", "With spin–orbit coupling a gap in r²SCAN is usually too narrow, so it needn't be nearer the real one than the gap without."], "structure": {"cell": {"a": 9.508, "c": 5.516}, "sites": [["K", "3f", 0.408, 0, 0], ["K", "3g", 0.7372, 0, 0.5], ["Re", "1a", 0, 0, 0], ["Re", "2d", "1/3", "2/3", 0.5], ["H", "3f", 0.8241, 0, 0], ["H", "6i", 0.1271, 0, 0.2155], ["H", "6k", 0.1435, 0.51, 0.5], ["H", "12l", 0.2228, 0.6909, 0.2786]], "relaxed_in": "r²SCAN", "starting_structure": "a measured one from the Crystallography Open Database"}, "values": {"electron_frohlich_coupling": 11.0, "electron_polaron_binding_meV": null, "electron_polaron_mass_m_e": null, "hole_frohlich_coupling": null, "hole_polaron_binding_meV": null, "hole_polaron_mass_m_e": null, "mean_longitudinal_polar_phonon_meV": 25}, "ground_state": {"method": "r²SCAN", "program": "dft", "energy_above_hull_meV_per_atom": 0, "magnetic_order": "none"}, "notes_on_the_results": {"notes": ["ε∞ is 2.69 and ε₀ is 6.93, and 1/ε∞ − 1/ε₀, as a mean over directions, is 0.228. The longitudinal polar modes that screen most lie between 13 and 99 meV. One mean stands for them only roughly.", "Electrons, at K: the conductivity mass is 4.5, and α uses ⟨√m⟩² = 3.7, over 3 bands. Summed over the polar modes, α is 11.01, and with a mean phonon of 25 meV the length √(ħ/2mω) is 6.4 Å. The polaron is bound by 399 meV, and its mass is 1000. With the band's anisotropy, the coupling adds to the polaron's mass, to first order, as α = 13.06 would in a round band. The bands' mixing, which is left out, would make the polaron heavier. By direction and band, the masses run from about 1.2 to 21 or more, so one mass stands for them only roughly. The polaron's binding and mass count as no value, since so strongly coupled a carrier may well trap itself and hop, which a large polaron's model doesn't describe. Another valley at H, 0.08 eV further from the gap, is left out.", "Holes, at L: the conductivity mass is 8.2, and α uses ⟨√m⟩² = 13. Summed over the polar modes, α is 20.55, and with a mean phonon of 25 meV the length √(ħ/2mω) is 3.4 Å. The polaron is bound by 1200 meV, and its mass is 79000. With the band's anisotropy, the coupling adds to the polaron's mass, to first order, as α = 37.67 would in a round band. By direction and band, the masses run from about 2.8 to 100 or more, so one mass stands for them only roughly. The polaron's binding and mass are unsure, since so strongly coupled a carrier may well trap itself and hop, which a large polaron's model doesn't describe. None of these numbers for the holes counts as a value, since in some directions their band turns back short of the energy at which its mass is fitted, so that the fitted masses jump from one direction to the next.", "Each band within 0.12 eV of an edge is calculated out to 0.4 Å⁻¹ from it, and interpolated smoothly between the calculated directions. The conductivity mass is from the carriers' mean squared speed in those bands, by Boltzmann's weights. Their kT is set to two fifths of the phonons' energy, so that a parabolic band's current would be carried at that energy.", "For the coupling and the range of masses, a band is taken as a parabola in each direction, which understates α and the polaron's mass where it flattens further out. Where it doesn't reach the phonons' energy, the parabola is fitted where it comes nearest to that, and is rough. In the coupling, a split-off band counts by its Boltzmann factor at 300 K, or is left out if it's over 0.04 eV away and flat in some direction. A polaron's mass is the conductivity mass times the factor that Feynman's whole solution gives for the ellipsoid that best fits its band."]}, "run_times": {"this_property": ["r²SCAN DFPT Γ-point phonons, permittivity and Born charges with their ground state (36 atoms, 36 k-points, further k-points of its own for the field's response): 45 s on 16 vCPUs (AMD EPYC).", "r²SCAN single point with band energies, 2 runs (36 atoms, 36 k-points): 18 s (bands at 57 k-points) and 19 s (bands at 49 k-points) on 16 vCPUs (AMD EPYC).", "r²SCAN single point with band energies, 3 runs (36 atoms, 36 k-points): from 20 s (bands at 1 k-point) to 22 s (bands at 3 k-points) on 4 vCPUs (Intel Xeon), summing to 63 s.", "Together these used 26 vCPU-minutes."]}}